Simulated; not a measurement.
{"formula": "LaAlTeO6", "space_group": "P-31c", "property": "orbital make-up of the electronic states", "method": {"name": "r²SCAN, with Löwdin's projections of the states", "program": "our DFT code", "known_error": "In our tests on 61 crystals, our DFT code and VASP agreed within 0.05 eV on a centre and 1 point on a share nine times in ten, but another choice of orbitals often changes a share by 10 to 60% of itself, and typically moves a centre by 0.1 eV, or by 0.3 for an early metal's d and 0.7 for a metal's p."}, "notes": ["Our DFT code projects the states on free atoms' orbitals, made orthogonal by Löwdin's method, and our own script averages over energy, so counts and shares are approximate.", "A shell's centre is the mean energy of the middle 80% of its filled states, over all its element's atoms, and its marks are the means around their 10% and 90% points. Its count includes its share of the bonds, so a formally empty shell has one too.", "What a shell has below the lowest energy that is counted, as in the 2s bands of N, O and F, is left out, so its count can be short.", "Energies are from the valence-band top, and states are counted down to −12 eV, or −17 for Te 5s. A shell may have gaps between its marks, so its centre is a mean and needn't be a level. Weight in a distant band can pull a mark far out, and the centre too.", "The shares of the highest filled and the lowest empty state are means over any states that are degenerate with them. Those within 0.3 eV can differ, since a flatter band nearby can outweigh that state.", "The rest of the states lies in shells that aren't named, such as most elements' outer s, or in no orbital, as between the atoms. At the lowest empty state it is so large that the named shells are a poor description. Most metals' empty p shells aren't projected on, so their neighbours' counts and shares take in part of that weight.", "The d shell of La is wide enough to take in part of the neighbours' states, so its weight in the filled states can be too high.", "The f shell of La is empty in the free atom, so its count is mixed in from other states, and its weight in the filled states depends much on the projection.", "r²SCAN puts the empty f levels of La too low, so their share of the lowest empty states can be too high.", "These states are calculated without spin–orbit coupling, which would split Te 5p.", "The remaining notes are on the crystal's structure and ground state.", "The gap in r²SCAN is typically 20 to 30% too narrow, by our tests."], "structure": {"cell": {"a": 5.069, "c": 10.484}, "sites": [["La", "2b", 0, 0, 0], ["Al", "2c", "1/3", "2/3", 0.25], ["Te", "2d", "2/3", "1/3", 0.25], ["O", "12i", 0.0018, 0.3771, 0.1478]], "relaxed_in": "r²SCAN", "starting_structure": "a calculated one from the Alexandria database"}, "values": {"filled_shells": {"La 5d": {"electrons_per_atom": 1.0, "centre_eV": -2.43, "lower_mark_eV": -5.0, "upper_mark_eV": -0.7}, "La 4f": {"electrons_per_atom": 0.2, "centre_eV": -1.27, "lower_mark_eV": -4.2, "upper_mark_eV": -0.3}, "Al 3p": {"electrons_per_atom": 0.6, "centre_eV": -3.22, "lower_mark_eV": -5.1, "upper_mark_eV": -1.6}, "Te 5s": {"electrons_per_atom": 0.7, "centre_eV": -8.64, "lower_mark_eV": -9.5, "upper_mark_eV": -8.2}, "Te 5p": {"electrons_per_atom": 1.3, "centre_eV": -4.78, "lower_mark_eV": -5.2, "upper_mark_eV": -3.4}, "O 2p": {"electrons_per_atom": 5.0, "centre_eV": -1.9, "lower_mark_eV": -4.8, "upper_mark_eV": -0.3}}, "shares_within_0.3_eV_of_the_valence_band_top_percent": {"O 2p": 96, "La 5d": 1, "La 4f": 1, "the rest": 2}, "shares_within_0.3_eV_of_the_conduction_band_bottom_percent": {"O 2p": 36, "Te 5s": 27, "La 4f": 7, "La 5d": 1, "the rest": 29}, "shares_of_the_highest_filled_state_percent": {"O 2p": 97, "the rest": 2}, "shares_of_the_lowest_empty_state_percent": {"O 2p": 32, "Te 5s": 24, "La 5d": 1, "the rest": 43}}, "ground_state": {"method": "r²SCAN", "program": "our DFT code", "energy_above_hull_meV_per_atom": 0, "magnetic_order": "none"}, "run_times": {"this_property": ["Our DFT code, r²SCAN single point with density of states (18 atoms, 108 k-points, 1,014-point k-mesh for the density of states): 12 s on 16 vCPUs (AMD EPYC)."]}}